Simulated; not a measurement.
{"formula": "Na4TiO4", "space_group": "P-1", "property": "lattice thermal conductivity", "of": {"temperature_K": 300}, "method": {"name": "the phonons' Boltzmann equation with three-phonon, four-phonon and isotope scattering, and wave-like tunnelling between branches, on forces from r²SCAN", "program": "The DFT code, phono3py 4.13 and FourPhonon 1.3, with our own scripts for the force constants", "known_error": "In our test of r²SCAN near 300 K on 44 crystals that are bonded in three dimensions, it lay typically 13% above single crystals' measured values and 50% above polycrystals', and one in ten was off by a factor of 2."}, "notes": ["The crystal is taken as perfectly ordered, and any mixing of its elements on one kind of site, as in a solid solution, would usually lower the conductivity, and greatly if their masses differ widely.", "The conductivity is a mean over directions, for the perfect lattice as it is at 0 K, whether or not that survives to this temperature.", "The force constants were fitted to the forces in 142 randomly displaced supercells, with Born charges found by perturbation theory with r²SCAN.", "The strongest bonds set the cubic forces' share, which says little of a loosely held atom.", "The carriers' medians are weighted by the heat that each mode carries, and that of the free path needn't be the product of the other two. These medians follow whichever modes still carry the heat, so more scattering can raise them.", "Branches are counted from the lowest at each wavevector.", "The phonons' mesh has 405 wavevectors, and a listed mode's share of the heat is that of all its equivalent wavevectors together. The modes nearest Γ also stand for the longer waves that the mesh misses, so their shares, and those of the lowest frequencies, depend on the mesh.", "Tunnelling between branches is in the conductivity, and is left out of the shares of the heat and of the medians.", "An element's sites are numbered in the order in which the structure lists them.", "Wavevectors q are in the reciprocal axes of the conventional cell.", "The remaining notes are on the crystal's structure and ground state.", "In a wide-gap oxide of Ti, V, Nb, Ta, Mo or W, the gap in r²SCAN is typically 0 to 15% below the measured edge of absorption, by our tests."], "caution": "The crystal's structure or ground state is in some doubt; see the notes after the results.", "values": {"conductivity_W_per_m_K": 3.7, "conductivity_by_axis_W_per_m_K": {"a": 3.6, "b": 3.6, "c": 3.9}, "principal_conductivities_W_per_m_K": [3.5, 3.6, 4.0], "isotopically_pure_conductivity_W_per_m_K": 3.7, "conductivity_in_100_nm_grains_W_per_m_K": 2.9, "conductivity_by_axis_within_one_100_nm_grain_W_per_m_K": {"a": 2.9, "b": 2.9, "c": 3.0}, "frequency_below_which_heat_is_carried_in_100_nm_grains_cm-1": {"50%": 79, "90%": 201}, "percent_of_heat_by_the_lowest_three_branches_in_100_nm_grains": 64, "lattice_thermal_diffusivity_mm2_per_s": 1.5, "isochoric_heat_capacity_MJ_per_m3_K": 2.44, "heat_carriers": {"median_free_path_nm": 20, "median_speed_km_per_s": 3.2, "median_lifetime_ps": 5.7, "percent_of_heat_capacity_that_carries_half_the_heat": 0.84}, "frequency_below_which_heat_is_carried_cm-1": {"50%": 64, "90%": 179}, "percent_of_heat_by_frequency_cm-1": {"0 to 50": 35, "50 to 75": 22, "75 to 100": 15, "100 to 125": 8, "125 to 150": 5, "150 to 175": 4, "175 to 200": 3, "200 to 225": 2, "225 to 250": 1, "over 250": 4}, "percent_of_heat_by_branch": {"1": 21, "2": 30, "3": 22, "4": 4, "5": 3, "6": 2, "7 to 54": 18}, "modes_that_carry_the_most_heat": [{"branch": 3, "at": "q = (0, 1/9, 0)", "equivalent_wavevectors": 2, "frequency_cm-1": 44, "speed_km_per_s": 6.3, "lifetime_ps": 17, "percent_of_heat": 2.9}, {"branch": 2, "at": "q = (0, 0, 1/5)", "equivalent_wavevectors": 2, "frequency_cm-1": 28, "speed_km_per_s": 3.8, "lifetime_ps": 36, "percent_of_heat": 2.7}, {"branch": 3, "at": "q = (0, 0, 1/5)", "equivalent_wavevectors": 2, "frequency_cm-1": 49, "speed_km_per_s": 6.0, "lifetime_ps": 14, "percent_of_heat": 2.5}, {"branch": 2, "at": "q = (1/9, 0, 1/5)", "equivalent_wavevectors": 2, "frequency_cm-1": 29, "speed_km_per_s": 3.5, "lifetime_ps": 36, "percent_of_heat": 2.2}, {"branch": 3, "at": "q = (1/9, 0, 0)", "equivalent_wavevectors": 2, "frequency_cm-1": 43, "speed_km_per_s": 5.8, "lifetime_ps": 15, "percent_of_heat": 2.2}, {"branch": 1, "at": "q = (1/9, 1/9, 0)", "equivalent_wavevectors": 2, "frequency_cm-1": 28, "speed_km_per_s": 3.5, "lifetime_ps": 32, "percent_of_heat": 1.8}, {"branch": 2, "at": "q = (1/9, 1/9, 0)", "equivalent_wavevectors": 2, "frequency_cm-1": 29, "speed_km_per_s": 3.7, "lifetime_ps": 30, "percent_of_heat": 1.8}, {"branch": 2, "at": "q = (1/9, 0, 0)", "equivalent_wavevectors": 2, "frequency_cm-1": 26, "speed_km_per_s": 3.7, "lifetime_ps": 29, "percent_of_heat": 1.7}], "heat_capacity_weighted_anharmonic_linewidth_percent_of_frequency": 2.8, "cubic_forces_at_classical_thermal_displacements_percent_of_harmonic": 18, "four_phonon_percent_of_heat_carrying_phonons_scattering": 8, "tunnelling_percent_of_conductivity": 15}, "structure": {"cell": {"a": 5.728, "b": 5.74, "c": 8.65, "alpha": 81.75, "beta": 71.49, "gamma": 68.33}, "sites": [["Na", "2i", 0.0207, 0.266, 0.4351], ["Na", "2i", 0.1098, 0.7266, 0.1845], ["Na", "2i", 0.2583, 0.2424, 0.0114], ["Na", "2i", 0.4444, 0.2428, 0.6013], ["Ti", "2i", 0.342, 0.72, 0.7579], ["O", "2i", 0.1358, 0.5259, 0.8046], ["O", "2i", 0.2055, 0.9759, 0.6232], ["O", "2i", 0.3336, 0.4719, 0.3643], ["O", "2i", 0.3501, 0.842, 0.9374]], "relaxed_in": "r²SCAN", "starting_structure": "a calculated one from the Materials Project"}, "ground_state": {"method": "r²SCAN", "program": "dft", "energy_above_hull_meV_per_atom": 0, "magnetic_order": "none"}, "notes_on_the_results": {"notes": ["The direction of the lowest principal value lies 34° from b.", "The conductivity would be 8% higher without four-phonon scattering, and unchanged in the relaxation-time approximation.", "Our own correction for the longest sound waves, which phono3py's mesh samples poorly, gives 13% of the conductivity.", "The grains' walls are taken to scatter every phonon. The conductivity in grains includes 0.57 W/(m K) of tunnelling, which was calculated again with the walls' scattering added to the modes' widths. The values by axis within one grain include tunnelling.", "Tunnelling isn't calculated again for the mean values without four-phonon scattering and with one isotope of each element, but is held at 0.57 W/(m K).", "By the fitted force constants, the lowest optical mode at Γ is 103 cm⁻¹, with 69% of its kinetic energy on Na (48% on Na2 and 20% on Na3) and 27% on O (10% on O4); and the lowest mode of the waves that double the cell, at q = (0, 0, 1/2), is 51 cm⁻¹, with 56% of its kinetic energy on Na (19% on Na2 and 18% on Na4), 26% on O (11% on O2 and 10% on O3) and 18% on Ti. A mode can be low because its atoms are heavy, so these shares needn't show which atom is held most loosely.", "A separate calculation of its harmonic spectrum, by frozen waves, found no imaginary mode at its own wavevectors.", "The remaining notes are on the crystal's structure and ground state.", "Learned potentials relaxed some other structures of this formula and put them higher, and DFT didn't calculate them, so one may still be lower."]}, "run_times": {"this_property": ["Drawing of randomly displaced supercells: 2 s on 4 vCPUs (AMD EPYC).", "r²SCAN single point, 132 runs: from 5 s (72 atoms, 4 k-points) to 29 s (90 atoms, 2×2×2 k-mesh) on 16 vCPUs, summing to 23 min.", "r²SCAN single point, 14 runs (54 atoms): from 13 s (4 k-points) to 18 s (6 k-points) on 4 vCPUs (AMD EPYC), summing to 3.6 min.", "r²SCAN DFPT permittivity and Born charges with their ground state (18 atoms, 40 k-points, further k-points of its own for the field's response): 16 s on 16 vCPUs (AMD EPYC).", "phono3py and FourPhonon, phonon Boltzmann transport with three-phonon scattering and randomly sampled four-phonon processes, after a fit of force constants to given forces (18 atoms, 405 three-phonon q-points): 15 min on 16 vCPUs (AMD EPYC).", "Together these used 10 vCPU-hours."]}}